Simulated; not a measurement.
{"formula": "KSmGeSe4", "space_group": "P2_1", "property": "piezoelectric response", "method": {"name": "r²SCAN+rVV10, from the Berry phases and stresses of strained cells, the Born charges and the vibrations at Γ, at 0 K, with the response to a field in r²SCAN", "program": "our DFT code", "known_error": "In our tests of r²SCAN on three crystals like wurtzite, d₃₃ was 2 to 20% from the measured one, and a soft crystal's coefficients, or those whose electrons' and atoms' parts largely cancel, can be much further off; none of those tests used our PAW files with 4f in the core."}, "notes": ["The coefficients are the independent ones of one domain, in Voigt's notation, with x along a and y in the plane of a and b. e is for a held strain, and d for a free crystal. Both change sign in the inverted crystal.", "The remaining notes are on the crystal's structure and ground state.", "Sm is calculated as trivalent, with its 4f electrons held in the core, so their moment and levels are left out. Its PAW file is pslibrary's, regenerated with an added f projector that was set by agreement with VASP.", "Sm's empty 4f level may really lie below the conduction band, and narrow the gap.", "The gap in r²SCAN+rVV10 is usually too narrow, unless a real 4f level lies inside it."], "structure": {"cell": {"a": 6.784, "b": 6.999, "c": 8.839, "beta": 107.94}, "sites": [["K", "2a", 0.249, 0, 0.4393], ["Sm", "2a", 0.2693, 0.0051, 0.9466], ["Ge", "2a", 0.2804, 0.472, 0.1801], ["Se", "2a", 0.0696, 0.4095, 0.9189], ["Se", "2a", 0.08, 0.4677, 0.3505], ["Se", "2a", 0.4651, 0.7302, 0.7702], ["Se", "2a", 0.4897, 0.7469, 0.2144]], "relaxed_in": "r²SCAN+rVV10", "starting_structure": "a measured one from the Crystallography Open Database"}, "values": {"largest_longitudinal_e_C_per_m2": 0.29, "largest_longitudinal_d_pC_per_N": 4.9, "largest_shear_d_pC_per_N": 8.1, "size_of_hydrostatic_d_pC_per_N": 2.3, "largest_longitudinal_g_mV_m_per_N": 48.2, "largest_thickness_coupling_k2_percent": 1.3, "largest_shear_thickness_coupling_k2_percent": 0.9, "largest_clamped_film_e31f_C_per_m2": 0.14, "largest_harvesting_figure_GPa": 0.23, "e_C_per_m2": {"e14": 0.01, "e16": -0.04, "e21": 0.11, "e22": 0.29, "e23": -0.08, "e25": 0.01, "e34": -0.03, "e36": 0.02}, "d_pC_per_N": {"d14": 0.9, "d16": -2.4, "d21": 1.7, "d22": 4.9, "d23": -4.3, "d25": 2.4, "d34": -3.4, "d36": 1.6}, "elastic_constants_GPa": {"C11": 65.8, "C12": 15.0, "C13": 12.1, "C22": 62.1, "C23": 10.4, "C33": 37.0, "C44": 10.0, "C55": 13.4, "C66": 14.8, "C15": -8.1, "C25": 0.4, "C35": 2.1, "C46": 0.7}}, "ground_state": {"method": "r²SCAN+rVV10", "program": "our DFT code", "energy_above_hull_meV_per_atom": 0, "magnetic_order_without_4f_moments": "none"}, "notes_on_the_results": {"notes": ["The longitudinal e is largest in size along b, at +0.29 C/m². Of that, −0.17 comes from the electrons with the atoms held, and +0.46 from the atoms' shifts.", "A plate's most nearly longitudinal thickness vibration has a coupling k² of up to 1.3%, with the plate's normal along b. Along it, the static permittivity with the cell held is 11.3, and the stiffness against stretching is 62 GPa. A shear thickness vibration's k² is up to 0.9%, with the normal along (x, y, z) = (−0.13, 0.76, 0.64). Its motion is along (x, y, z) = (−0.16, −0.39, 0.91), with an e of 0.11 C/m² in size and a stiffness at zero field of 16.6 GPa. The static permittivity along that normal is 9.5.", "In a film that its substrate holds in the plane, the transverse coefficient e₃₁,f, which is the charge on its faces for a stretch in the plane, is up to 0.14 C/m² in size, with the film's normal along (x, y, z) = (−0.67, 0.51, 0.54). With that normal, e₃₁,f is +0.14 C/m² for a stretch along (x, y, z) = (0.53, 0.84, −0.13), against 0.00 for one across that. Of the +0.14, −0.09 comes from the electrons with the atoms held, and +0.23 from the atoms' shifts, to which the vibration at 112 cm⁻¹ (50% Sm, 37% Se and 12% Ge, by kinetic energy) gives +0.17. The harvesting figure e₃₁,f²/ε is up to 0.23 GPa, with the normal along (x, y, z) = (−0.40, −0.40, 0.83), where e₃₁,f is 0.13 C/m² in size and the film's relative permittivity is 8.5.", "In size, the largest longitudinal d is 4.9 pC/N, along b. The largest voltage coefficient g of a plate with electrodes on its faces, which is d over the free crystal's permittivity, both along its normal, is 48.2 mV m/N, along b. The largest shear coefficient of any cut is 8.1 pC/N in size, with the field along (x, y, z) = (−0.10, 0.84, 0.53), and the shear in a plane that contains the field. The hydrostatic coefficient, which is the polarisation that an equal pressure on all sides gives, is 2.3 pC/N in size. For a field along the polar axis, in whichever sense gives the larger result, the least of the three principal strain coefficients is −4.5 pC/N."]}, "run_times": {"this_property": ["Our DFT code, r²SCAN+rVV10 finite-difference Γ-point phonons with their ground state (14 atoms, 40 k-points): 28 min on 16 vCPUs (Intel Xeon).", "Our DFT code, r²SCAN DFPT permittivity and Born charges with their ground state (14 atoms, 40 k-points, 192-point k-mesh for the field's response in a reduced basis): 11 min on 16 vCPUs (Intel Xeon).", "Our DFT code, r²SCAN+rVV10 single point with Berry-phase polarisation, 5 runs (14 atoms, 48 k-points): 59 to 88 s each on 4 vCPUs (Intel Xeon), summing to 6.2 min.", "Our DFT code, r²SCAN+rVV10 single point with Berry-phase polarisation, 4 runs (14 atoms, 48 k-points): 18 to 27 s each on 16 vCPUs (Intel Xeon), summing to 94 s.", "Together these used 11 vCPU-hours."]}}